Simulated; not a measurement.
{"formula": "La2Rh6P", "space_group": "Fm-3m", "property": "orbital make-up of the electronic states", "method": {"name": "r²SCAN, with Löwdin's projections of the states", "program": "our DFT code", "known_error": "In our tests on 61 crystals, our DFT code and VASP agreed within 0.05 eV on a centre and 1 point on a share nine times in ten, but another choice of orbitals often changes a share by 10 to 60% of itself, and typically moves a centre by 0.1 eV, or by 0.3 for an early metal's d and 0.7 for a metal's p."}, "notes": ["Our DFT code projects the states on free atoms' orbitals, made orthogonal by Löwdin's method, and our own script averages over energy, so counts and shares are approximate.", "A shell's centre is the mean energy of the middle 80% of its filled states, over all its element's atoms, and its marks are the means around their 10% and 90% points. Its count includes its share of the bonds, so a formally empty shell has one too.", "Energies are from the Fermi level, and states are counted down to −12 eV, or −17 for La 5d and P 3p. A shell may have gaps between its marks, so its centre is a mean and needn't be a level. Weight in a distant band can pull a mark far out, and the centre too.", "Densities of states are of both spins, and are converged to about 5%, except beside narrow peaks and in dips. Those at the Fermi level are averaged over about 0.1 eV, so beside a steep edge they take in its tail.", "The rest of the states lies in shells that aren't named, such as most elements' outer s, or in no orbital, as between the atoms. Most metals' empty p shells aren't projected on, so their neighbours' counts and shares take in part of that weight.", "The d shell of La is wide enough to take in part of the neighbours' states, so its weight in the filled states and at the Fermi level can be too high.", "The f shell of La is empty in the free atom, so its count is mixed in from other states, and its weight in the filled states and at the Fermi level depends much on the projection."], "caution": "The crystal's structure or ground state is in some doubt; see the notes after the results.", "values": {"filled_shells": {"La 5d": {"electrons_per_atom": 2.2, "centre_eV": -2.57, "lower_mark_eV": -4.7, "upper_mark_eV": -0.7}, "La 4f": {"electrons_per_atom": 0.2, "centre_eV": -1.92, "lower_mark_eV": -3.5, "upper_mark_eV": -0.7}, "Rh 4d": {"electrons_per_atom": 8.3, "centre_eV": -2.24, "lower_mark_eV": -4.1, "upper_mark_eV": -0.7}, "P 3p": {"electrons_per_atom": 3.3, "centre_eV": -5.44, "lower_mark_eV": -6.3, "upper_mark_eV": -1.8}}, "states_at_the_fermi_level_per_eV_per_atom": 0.92, "mean_states_per_eV_per_atom_in_ranges_from_the_fermi_level": {"−1.5 to 0 eV": 1.29, "−0.3 to 0 eV": 0.9, "0 to 0.3 eV": 0.72, "0 to 1.5 eV": 0.37}, "shares_at_the_fermi_level_percent": {"Rh 4d": 85, "La 5d": 5, "P 3p": 3, "La 4f": 1, "the rest": 7}, "states_at_the_fermi_level_per_eV_per_atom_of_its_element": {"La 5d": 0.2, "La 4f": 0.03, "Rh 4d": 1.17, "P 3p": 0.22}}, "structure": {"cell": {"a": 8.53}, "sites": [["La", "8c", 0.25, 0.25, 0.25], ["Rh", "24e", 0.2662, 0, 0], ["P", "4a", 0, 0, 0]], "relaxed_in": "r²SCAN", "starting_structure": "a calculated one from the Alexandria database"}, "ground_state": {"method": "r²SCAN", "program": "our DFT code", "energy_above_hull_meV_per_atom": 0, "magnetic_order": "ferromagnetic", "kind_of_order_is_decided_in_this_method": false}, "notes_on_the_results": {"notes": ["Within 1.5 eV of the Fermi level the density of states, per eV and atom and averaged over about 0.1 eV, is highest (2.51) at −1.25 eV. Within 1.5 eV of the Fermi level it is lowest (0.082) at +0.65 eV.", "The remaining notes are on the crystal's structure and ground state.", "The magnetic order is undecided, since the lowest states are too close to rank with confidence. DFT often gives a metal weak moments that the real one lacks, so this one's may not be real."]}, "run_times": {"this_property": ["Our DFT code, r²SCAN single point with density of states, 2 runs (9 atoms, 13×13×13 k-mesh for the density of states, spin-polarised): 23 s (7×7×7 k-mesh) and 43 s (11×11×11 k-mesh) on 16 vCPUs (AMD EPYC)."]}}